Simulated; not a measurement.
{"formula": "Ba2Cu3CmO6", "space_group": "P4/mmm", "property": "altermagnetism and spin splitting", "method": {"name": "r²SCAN+U (U = 3 eV on Cu)", "program": "dft", "known_error": "Its classing of a given order agreed with a second analysis for all 137 antiferromagnets in our tests, so it is as sure as the calculated order and structure."}, "notes": ["The values leave out spin–orbit coupling.", "The remaining notes are on the crystal's structure and ground state.", "Nearly all the compounds of Cm from which the hull is built are copies of like elements' compounds, so a missing competing phase is likelier than usual.", "In our tests on ten oxides and oxychlorides of divalent Cu, the gap in r²SCAN with a U missed measured ones by 0.4 eV on average, and was from 1.0 too narrow to 0.4 too wide.", "With spin–orbit coupling a gap in r²SCAN+U is usually too narrow, so it needn't be nearer the real one than the gap without.", "r²SCAN+U can choose the wrong magnetic order, or give one to a crystal that really has none."], "caution": "The crystal's structure or ground state is in some doubt; see the notes after the results.", "structure": {"cell": {"a": 3.891, "c": 11.904}, "sites": [["Ba", "2g", 0, 0, 0.1922], ["Cu", "1c", 0.5, 0.5, 0], ["Cu", "2h", 0.5, 0.5, 0.3549], ["Cm", "1b", 0, 0, 0.5], ["O", "2h", 0.5, 0.5, 0.1521], ["O", "4i", 0, 0.5, 0.3728]], "relaxed_in": "r²SCAN+U (U = 3 eV on Cu)", "starting_structure": "a calculated one, made by putting other elements into a structure from the Materials Project or the Crystallography Open Database, with its cell estimated from like compounds, by learned potentials and a fit to DFT's volumes"}, "values": {"is_altermagnet": false, "largest_spin_moment_within_a_sphere_μB": 6.49}, "ground_state": {"method": "r²SCAN+U", "program": "dft", "energy_above_hull_meV_per_atom": 0, "magnetic_order": "antiferromagnetic"}, "notes_on_the_results": {"notes": ["In the calculated order, spins are opposed in half of the Cm–Cu2 pairs at 3.25 Å and in all of the Cu2–Cu2 pairs at 3.45 Å. An element's sites are numbered as they come in the structure. The real crystal's pattern can be another.", "It isn't an altermagnet, since a translation takes one spin's atoms to the other's, which makes the two spins' bands the same at every k-point. None of the orders that were searched is one.", "The remaining notes are on the crystal's structure and ground state.", "One compound that might be among its lowest competing phases, Ba₁₀Cu₁₅Cm₅O₃₃ (structure by analogy, space group P-1, with 63 atoms in its primitive cell), went uncalculated, so the energy above the hull may be too low.", "The ground state's band edges weren't searched for again with spin–orbit coupling, so its gap with that may be too wide."]}}